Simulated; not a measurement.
{"material": "amorphous La₄₄Ca₃₀Ti₂₆", "nominal_atomic_percent": {"Ca": 30.0, "La": 44.0, "Ti": 26.0}, "how_its_cells_were_made": "The learned potential PET-MAD-S 1.6 cooled 6 melts of about 100 atoms (starting temperature 1600 to 1800 K) at 17 to 20 K/ps, with its pressure corrected to DFT's, to 45% of their starting temperature, and then to 300 K in a few ps. VASP, in r²SCAN at one k-point, without spin, then relaxed each glass's atoms and volume at 0 K. So fast a quench leaves more disorder than a real glass has, and the composition may really crystallise or unmix.", "caution": "Some of these results are doubtful; see the notes after them.", "cell": "Number 6 of 6. One cell's values scatter about the glass's.", "atoms_in_the_cell": {"Ca": 30, "La": 44, "Ti": 26}, "structure": {"method": "A learned potential's quench, relaxed in r²SCAN by VASP.", "cubic_cell_side_angstrom": 14.983, "positions_angstrom": {"Ca": [[1.34, 10.26, 4.53], [9.94, 1.34, 8.19], [4.07, 11.29, 13.96], [1.74, 12.73, 1.46], [1.98, 7.59, 6.88], [12.9, 10.56, 6.09], [13.21, 2.38, 9.49], [1.72, 5.01, 14.24], [10.53, 2.31, 0.22], [11.54, 14.9, 11.87], [4.3, 10.0, 2.47], [0.71, 8.98, 1.1], [6.5, 0.82, 9.88], [4.84, 9.96, 6.38], [1.34, 12.26, 7.7], [4.22, 3.63, 1.47], [14.87, 4.61, 7.09], [4.7, 12.98, 8.57], [7.93, 4.59, 2.35], [1.13, 5.82, 10.37], [9.91, 1.2, 4.42], [3.27, 4.0, 5.68], [12.97, 11.05, 2.21], [3.84, 3.13, 9.14], [7.85, 14.34, 13.1], [12.79, 14.03, 7.49], [7.12, 3.44, 6.46], [14.81, 13.9, 10.76], [14.59, 13.51, 4.28], [0.43, 9.51, 9.84]], "La": [[4.84, 5.63, 11.99], [12.16, 11.27, 9.84], [5.24, 6.63, 8.25], [11.16, 8.94, 0.15], [2.09, 0.82, 4.35], [7.72, 4.4, 10.05], [1.45, 0.94, 7.52], [5.12, 6.96, 0.37], [2.58, 8.29, 13.06], [5.41, 1.51, 3.86], [7.0, 14.32, 6.19], [6.46, 11.18, 11.14], [1.19, 2.19, 11.57], [4.45, 14.89, 0.52], [13.48, 2.96, 13.5], [10.96, 4.77, 7.27], [6.67, 12.78, 1.96], [10.82, 5.81, 14.32], [11.09, 11.54, 12.98], [10.57, 7.88, 3.22], [4.03, 13.22, 4.68], [11.58, 4.45, 3.61], [13.7, 5.93, 1.19], [7.8, 10.54, 14.61], [13.95, 14.06, 14.58], [1.2, 1.43, 0.53], [9.19, 13.03, 9.43], [4.28, 1.76, 12.72], [7.38, 8.33, 2.58], [13.4, 1.83, 5.41], [0.36, 4.0, 3.27], [7.69, 0.89, 1.44], [9.77, 2.86, 11.69], [14.93, 11.03, 13.04], [13.24, 1.24, 2.24], [2.56, 6.64, 3.1], [13.97, 7.64, 13.0], [13.89, 7.17, 4.49], [7.09, 3.49, 13.81], [11.72, 5.46, 11.02], [5.7, 6.73, 4.79], [12.67, 7.71, 8.48], [10.47, 13.63, 0.99], [4.1, 9.28, 10.23]], "Ti": [[8.23, 7.15, 14.82], [10.53, 7.79, 6.4], [6.51, 8.28, 12.95], [9.74, 7.69, 9.75], [7.77, 11.35, 7.02], [7.46, 9.15, 8.56], [9.93, 9.99, 7.91], [9.88, 13.06, 6.53], [9.85, 10.8, 5.14], [11.69, 8.74, 11.47], [7.21, 11.09, 4.33], [8.84, 13.19, 3.94], [11.32, 13.1, 4.21], [4.51, 0.88, 6.56], [8.06, 8.79, 5.82], [9.33, 8.18, 12.59], [8.32, 6.67, 7.65], [4.66, 13.76, 11.99], [9.23, 10.09, 10.73], [2.63, 12.27, 11.15], [8.2, 6.02, 12.29], [7.09, 7.77, 10.52], [9.48, 11.07, 2.48], [2.24, 14.26, 13.04], [2.92, 14.94, 10.46], [8.84, 6.11, 5.19]]}}, "density": {"method": "The volume that VASP's r²SCAN gave after the learned potential's quench.", "known_error": "Against 31 measured amorphous metals it was 3% high on average, and its root-mean-square error in a change was 9%.", "g_per_cm3": 4.23}, "resistivity": {"method": "Calculated by the Kubo–Greenwood formula, in r²SCAN without spin, by our plane-wave PAW DFT code, at 500 eV on a shifted 3×3×3 mesh. The formula's delta function is broadened to a half-width of 0.1 eV at 1/e of its height. The conductivity is averaged over the axes. The structure is VASP's relaxed one, with no thermal motion, so the temperature enters only by the Fermi function. Spin–orbit coupling, localisation beyond the cell, and a real sample's impurities, voids and surfaces are left out.", "known_error": "It narrowly missed our bar on 93 measured amorphous metals with under 40% of Mn, Fe and Co. It was about 10% low on average, and the root-mean-square error of the logarithm was 26% (32% among films), against 53% for one constant. By a split made afterwards, the 71 that are based on transition metals give 21% against 28%, with 83% of clearly different pairs in the right order, where our bar is 85%. All ten that measure over 300 µΩ cm came out at 0.4 to 0.7 of that. Only one of the 93 held nitrogen, and none was a boride or phosphide of an early transition metal.", "cautions": ["Some of these results are doubtful; see the notes after them."], "at_300_k_microohm_cm": 205.0, "at_other_broadenings_microohm_cm": {"0.05 eV": 212.0, "0.2 eV": 191.0, "0.4 eV": 177.0}, "notes_on_the_results": {"cautions": ["In this cell, the program found no broadening at which the conductivity is level at 300 K.", "The ten checked alloys that were calculated at over 200 µΩ cm came out at 0.5 to 1.4 of their measured values, and mostly too low."]}}, "density_of_states": {"method": "Our sums over the same levels, in r²SCAN without spin, by our plane-wave PAW DFT code, each broadened by exp(−x²/s²) with s = 0.15 eV, and counting both spins.", "known_error": "It wasn't checked against measurements. A measured Sommerfeld coefficient is larger than the bare one, by the electrons' coupling to vibrations and spins.", "at_the_fermi_level_per_ev_and_atom": 1.2}, "notes_on_the_results": {"caution": ["Some or all of this alloy's cells have partly unmixed, into domains about as wide as a cell. So the values can depend on the cell's size, and needn't be a uniform glass's."]}, "run_times": ["r²SCAN ground state and Kubo–Greenwood sums in our DFT code (100 atoms): 655 s on 60 vCPUs (Intel Xeon)."]}